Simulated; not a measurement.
{"formula": "CsYTe4", "space_group": "P4/nbm", "property": "band gap", "method": {"name": "HSE06, without phonons or spin–orbit coupling, but for the values that name the coupling", "program": "dft", "known_error": "In our tests on 27 semiconductors to which it gave under 1 eV, HSE06 missed the measured gap by 0.2 eV on average."}, "notes": ["HSE06's band edges were sought on its k-mesh, at points where the ground state's bands lie at or near their edges, and where its own levels pointed to a narrower gap. So a place that symmetry doesn't fix is usually taken from those bands, and is only rough.", "The change that spin–orbit coupling makes to the gap is from HSE06 made self-consistent with it.", "Coordinates of k are in the reciprocal axes of the conventional cell."], "values": {"band_gap_eV": 0.69, "gap_type": "indirect", "valence_top_at": "Γ", "conduction_bottom_at": "near k = (0.29, 0.29, 0)", "least_direct_gap_eV": 1.48, "least_direct_gap_at": "Γ", "band_gap_with_spin_orbit_eV": 0.65, "least_direct_gap_with_spin_orbit_eV": 1.42}, "structure": {"origin_choice": 2, "cell": {"a": 6.856, "c": 9.4}, "sites": [["Cs", "2a", 0.25, 0.25, 0], ["Y", "2b", 0.25, 0.25, 0.5], ["Te", "8m", 0.1055, 0.8945, 0.3063]], "relaxed_in": "r²SCAN+rVV10", "starting_structure": "a calculated one, made by putting other elements into a structure from the Materials Project or the Crystallography Open Database and relaxing it with the learned potential PET-OMat"}, "ground_state": {"method": "r²SCAN+rVV10", "program": "dft", "energy_above_hull_meV_per_atom": 0, "band_gap_eV": 0.35, "band_gap_with_spin_orbit_eV": 0.32, "magnetic_order": "none"}, "run_times": {"this_property": ["HSE06 single point with band energies, 2 runs (12 atoms, bands at 1 k-point): 17 s (8 k-points) and 46 s (32 k-points) on 16 vCPUs (Intel Xeon).", "HSE06+SOC single point with band energies (12 atoms, 8 k-points, bands at 1 k-point): 84 s on 32 vCPUs (Intel Xeon).", "Together these used 62 vCPU-minutes."]}}